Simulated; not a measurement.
{"series": "Core levels after adsorption of EtSH on hydroxylated Al₂O₃", "what_changes": "its form and face", "about": "These values are gathered from the members' own records, and the series may have further members that aren't given here. A pair of members is compared in the methods that have both. The methods disagree on it if two put it in opposite orders, each by more than any stated margin, and it's otherwise too close to tell if one is within that margin. Signs are counted likewise. A percentage is null where the mean size is within the margin. Agreement between methods doesn't show that they're right.", "quantities": [{"quantity": "S 2p3/2 binding energy from the clean face's vacuum level, in eV", "methods_and_checks": ["Plane-wave PAW DFT in VASP 6.6.1, as the difference of total energies with and without a core hole, corrected on a surface for the hole's periodic images. Each functional takes the same structure, which r²SCAN+rVV10 in our DFT code relaxed, mostly from a learned potential's proposal. Each element's binding energies are tied to one measured line, so the functionals' agreement on their size shows little, and it's their changes between members that test them. The runs have a frozen core, and on our test molecules r²SCAN's 2p shifts of Al, Si, P and S were on average 6 to 7% larger than all-electron PySCF's, by up to 0.6 eV, and some metals' were off by as large a share or more. A small shift whose initial- and final-state parts nearly cancel can be off by a larger one. A member with unlike atoms of an element gives the sort that its note names. Unless the quantity names an element, that atom can be of another element from one member to the next, as the one that binds comes first. Outside metals each face has its own zero, its vacuum level, so a change of binding energy between faces includes that of their potentials, and spectra wouldn't show it as it stands. Members can differ in their site and coverage, and their own records have the known errors."], "members": [{"member": "hydroxylated α-Al₂O₃(1-102), with 4.1 terminal OH and 4.1 bridging OH per nm²", "note": "2p3/2 of S in EtSH, bonded to H and C, and to Al of the surface; its sort is unchecked against measurements", "r²SCAN": 167.88, "HSE06": 167.94, "PBEsol": 167.88}, {"member": "amorphous Al₂O₃ with 7.2 OH per nm²", "note": "2p3/2 of S in EtSH, bonded to H and C, and to Al of the surface; its sort is unchecked against measurements", "r²SCAN": 169.42, "HSE06": 169.47, "PBEsol": 169.36}], "agreement": {"margin": 0.1, "all methods": {"on_each_member's_sign": {"agree": 2, "disagree": 0}, "on_each_pair's_order": {"agree": 1, "disagree": 0}}, "HSE06 against r²SCAN": {"on_each_member's_sign": {"agree": 2, "disagree": 0}, "on_each_pair's_order": {"agree": 1, "disagree": 0}, "mean_difference": 0.055, "mean_absolute_difference_as_percent_of_the_mean_size": 0.0, "mean_absolute_difference_in_changes_between_members_as_percent_of_their_mean_size": 0.6}, "PBEsol against r²SCAN": {"on_each_member's_sign": {"agree": 2, "disagree": 0}, "on_each_pair's_order": {"agree": 1, "disagree": 0}, "mean_difference": -0.03, "mean_absolute_difference_as_percent_of_the_mean_size": 0.0, "mean_absolute_difference_in_changes_between_members_as_percent_of_their_mean_size": 3.9}}}, {"quantity": "shift from free EtSH's S bonded to H and C, in eV", "methods_and_checks": ["Plane-wave PAW DFT in VASP 6.6.1, as the difference of total energies with and without a core hole, corrected on a surface for the hole's periodic images. Each functional takes the same structure, which r²SCAN+rVV10 in our DFT code relaxed, mostly from a learned potential's proposal. Each element's binding energies are tied to one measured line, so the functionals' agreement on their size shows little, and it's their changes between members that test them. The runs have a frozen core, and on our test molecules r²SCAN's 2p shifts of Al, Si, P and S were on average 6 to 7% larger than all-electron PySCF's, by up to 0.6 eV, and some metals' were off by as large a share or more. A small shift whose initial- and final-state parts nearly cancel can be off by a larger one. A member with unlike atoms of an element gives the sort that its note names. Unless the quantity names an element, that atom can be of another element from one member to the next, as the one that binds comes first. Outside metals each face has its own zero, its vacuum level, so a change of binding energy between faces includes that of their potentials, and spectra wouldn't show it as it stands. Members can differ in their site and coverage, and their own records have the known errors."], "members": [{"member": "hydroxylated α-Al₂O₃(1-102), with 4.1 terminal OH and 4.1 bridging OH per nm²", "note": "2p3/2 of S in EtSH, bonded to H and C, and to Al of the surface; counted from free EtSH's S bonded to H and C; its sort is unchecked against measurements", "r²SCAN": -1.3, "HSE06": -1.25, "PBEsol": -1.34}, {"member": "amorphous Al₂O₃ with 7.2 OH per nm²", "note": "2p3/2 of S in EtSH, bonded to H and C, and to Al of the surface; counted from free EtSH's S bonded to H and C; its sort is unchecked against measurements", "r²SCAN": 0.24, "HSE06": 0.28, "PBEsol": 0.14}], "agreement": {"margin": 0.1, "all methods": {"on_each_member's_sign": {"agree": 2, "disagree": 0}, "on_each_pair's_order": {"agree": 1, "disagree": 0}}, "HSE06 against r²SCAN": {"on_each_member's_sign": {"agree": 2, "disagree": 0}, "on_each_pair's_order": {"agree": 1, "disagree": 0}, "mean_difference": 0.045, "mean_absolute_difference_as_percent_of_the_mean_size": 5.8, "mean_absolute_difference_in_changes_between_members_as_percent_of_their_mean_size": 0.6}, "PBEsol against r²SCAN": {"on_each_member's_sign": {"agree": 2, "disagree": 0}, "on_each_pair's_order": {"agree": 1, "disagree": 0}, "mean_difference": -0.07, "mean_absolute_difference_as_percent_of_the_mean_size": 9.1, "mean_absolute_difference_in_changes_between_members_as_percent_of_their_mean_size": 3.9}}}, {"quantity": "C 1s binding energy from the clean face's vacuum level, in eV", "methods_and_checks": ["Plane-wave PAW DFT in VASP 6.6.1, as the difference of total energies with and without a core hole, corrected on a surface for the hole's periodic images. Each functional takes the same structure, which r²SCAN+rVV10 in our DFT code relaxed, mostly from a learned potential's proposal. Each element's binding energies are tied to one measured line, so the functionals' agreement on their size shows little, and it's their changes between members that test them. The runs have a frozen core, and on our test molecules r²SCAN's 2p shifts of Al, Si, P and S were on average 6 to 7% larger than all-electron PySCF's, by up to 0.6 eV, and some metals' were off by as large a share or more. A small shift whose initial- and final-state parts nearly cancel can be off by a larger one. A member with unlike atoms of an element gives the sort that its note names. Unless the quantity names an element, that atom can be of another element from one member to the next, as the one that binds comes first. Outside metals each face has its own zero, its vacuum level, so a change of binding energy between faces includes that of their potentials, and spectra wouldn't show it as it stands. Members can differ in their site and coverage, and their own records have the known errors."], "members": [{"member": "hydroxylated α-Al₂O₃(1-102), with 4.1 terminal OH and 4.1 bridging OH per nm²", "note": "1s of C in EtSH, bonded to 2 H, C and S; its sort is unchecked against measurements", "r²SCAN": 290.41, "HSE06": 290.46, "PBEsol": 290.36}, {"member": "amorphous Al₂O₃ with 7.2 OH per nm²", "note": "1s of C in EtSH, bonded to 2 H, C and S; its sort is unchecked against measurements", "r²SCAN": 291.27, "HSE06": 291.33, "PBEsol": 291.21}], "agreement": {"margin": 0.1, "all methods": {"on_each_member's_sign": {"agree": 2, "disagree": 0}, "on_each_pair's_order": {"agree": 1, "disagree": 0}}, "HSE06 against r²SCAN": {"on_each_member's_sign": {"agree": 2, "disagree": 0}, "on_each_pair's_order": {"agree": 1, "disagree": 0}, "mean_difference": 0.055, "mean_absolute_difference_as_percent_of_the_mean_size": 0.0, "mean_absolute_difference_in_changes_between_members_as_percent_of_their_mean_size": 1.2}, "PBEsol against r²SCAN": {"on_each_member's_sign": {"agree": 2, "disagree": 0}, "on_each_pair's_order": {"agree": 1, "disagree": 0}, "mean_difference": -0.055, "mean_absolute_difference_as_percent_of_the_mean_size": 0.0, "mean_absolute_difference_in_changes_between_members_as_percent_of_their_mean_size": 1.2}}}, {"quantity": "shift from free EtSH's C bonded to 2 H, C and S, in eV", "methods_and_checks": ["Plane-wave PAW DFT in VASP 6.6.1, as the difference of total energies with and without a core hole, corrected on a surface for the hole's periodic images. Each functional takes the same structure, which r²SCAN+rVV10 in our DFT code relaxed, mostly from a learned potential's proposal. Each element's binding energies are tied to one measured line, so the functionals' agreement on their size shows little, and it's their changes between members that test them. The runs have a frozen core, and on our test molecules r²SCAN's 2p shifts of Al, Si, P and S were on average 6 to 7% larger than all-electron PySCF's, by up to 0.6 eV, and some metals' were off by as large a share or more. A small shift whose initial- and final-state parts nearly cancel can be off by a larger one. A member with unlike atoms of an element gives the sort that its note names. Unless the quantity names an element, that atom can be of another element from one member to the next, as the one that binds comes first. Outside metals each face has its own zero, its vacuum level, so a change of binding energy between faces includes that of their potentials, and spectra wouldn't show it as it stands. Members can differ in their site and coverage, and their own records have the known errors."], "members": [{"member": "hydroxylated α-Al₂O₃(1-102), with 4.1 terminal OH and 4.1 bridging OH per nm²", "note": "1s of C in EtSH, bonded to 2 H, C and S; counted from free EtSH's C bonded to 2 H, C and S; its sort is unchecked against measurements", "r²SCAN": -1.13, "HSE06": -1.09, "PBEsol": -1.22}, {"member": "amorphous Al₂O₃ with 7.2 OH per nm²", "note": "1s of C in EtSH, bonded to 2 H, C and S; counted from free EtSH's C bonded to 2 H, C and S; its sort is unchecked against measurements", "r²SCAN": -0.27, "HSE06": -0.22, "PBEsol": -0.37}], "agreement": {"margin": 0.1, "all methods": {"on_each_member's_sign": {"agree": 2, "disagree": 0}, "on_each_pair's_order": {"agree": 1, "disagree": 0}}, "HSE06 against r²SCAN": {"on_each_member's_sign": {"agree": 2, "disagree": 0}, "on_each_pair's_order": {"agree": 1, "disagree": 0}, "mean_difference": 0.045, "mean_absolute_difference_as_percent_of_the_mean_size": 6.4, "mean_absolute_difference_in_changes_between_members_as_percent_of_their_mean_size": 1.2}, "PBEsol against r²SCAN": {"on_each_member's_sign": {"agree": 2, "disagree": 0}, "on_each_pair's_order": {"agree": 1, "disagree": 0}, "mean_difference": -0.095, "mean_absolute_difference_as_percent_of_the_mean_size": 13.6, "mean_absolute_difference_in_changes_between_members_as_percent_of_their_mean_size": 1.2}}}, {"quantity": "shift from free EtSH's C bonded to 3 H and C, in eV", "methods_and_checks": ["Plane-wave PAW DFT in VASP 6.6.1, as the difference of total energies with and without a core hole, corrected on a surface for the hole's periodic images. Each functional takes the same structure, which r²SCAN+rVV10 in our DFT code relaxed, mostly from a learned potential's proposal. Each element's binding energies are tied to one measured line, so the functionals' agreement on their size shows little, and it's their changes between members that test them. The runs have a frozen core, and on our test molecules r²SCAN's 2p shifts of Al, Si, P and S were on average 6 to 7% larger than all-electron PySCF's, by up to 0.6 eV, and some metals' were off by as large a share or more. A small shift whose initial- and final-state parts nearly cancel can be off by a larger one. A member with unlike atoms of an element gives the sort that its note names. Unless the quantity names an element, that atom can be of another element from one member to the next, as the one that binds comes first. Outside metals each face has its own zero, its vacuum level, so a change of binding energy between faces includes that of their potentials, and spectra wouldn't show it as it stands. Members can differ in their site and coverage, and their own records have the known errors."], "members": [{"member": "hydroxylated α-Al₂O₃(1-102), with 4.1 terminal OH and 4.1 bridging OH per nm²", "note": "1s of C in EtSH, bonded to 3 H and C; counted from free EtSH's C bonded to 3 H and C; its sort is unchecked against measurements", "r²SCAN": -0.67, "HSE06": -0.66, "PBEsol": -0.76}, {"member": "amorphous Al₂O₃ with 7.2 OH per nm²", "note": "1s of C in EtSH, bonded to 3 H and C; counted from free EtSH's C bonded to 3 H and C; its sort is unchecked against measurements", "r²SCAN": -0.65, "HSE06": -0.63, "PBEsol": -0.73}], "agreement": {"margin": 0.1, "all methods": {"on_each_member's_sign": {"agree": 2, "disagree": 0}, "on_each_pair's_order": {"agree": 0, "disagree": 0, "too_close_to_tell": 1}}, "HSE06 against r²SCAN": {"on_each_member's_sign": {"agree": 2, "disagree": 0}, "on_each_pair's_order": {"agree": 0, "disagree": 0, "too_close_to_tell": 1}, "mean_difference": 0.015, "mean_absolute_difference_as_percent_of_the_mean_size": 2.3, "mean_absolute_difference_in_changes_between_members_as_percent_of_their_mean_size": null}, "PBEsol against r²SCAN": {"on_each_member's_sign": {"agree": 2, "disagree": 0}, "on_each_pair's_order": {"agree": 0, "disagree": 0, "too_close_to_tell": 1}, "mean_difference": -0.085, "mean_absolute_difference_as_percent_of_the_mean_size": 12.9, "mean_absolute_difference_in_changes_between_members_as_percent_of_their_mean_size": null}}}, {"quantity": "shift from the substrate's own line, of a surface atom that the species has changed, in eV", "methods_and_checks": ["Plane-wave PAW DFT in VASP 6.6.1, as the difference of total energies with and without a core hole, corrected on a surface for the hole's periodic images. Each functional takes the same structure, which r²SCAN+rVV10 in our DFT code relaxed, mostly from a learned potential's proposal. Each element's binding energies are tied to one measured line, so the functionals' agreement on their size shows little, and it's their changes between members that test them. The runs have a frozen core, and on our test molecules r²SCAN's 2p shifts of Al, Si, P and S were on average 6 to 7% larger than all-electron PySCF's, by up to 0.6 eV, and some metals' were off by as large a share or more. A small shift whose initial- and final-state parts nearly cancel can be off by a larger one. A member with unlike atoms of an element gives the sort that its note names. Unless the quantity names an element, that atom can be of another element from one member to the next, as the one that binds comes first. Outside metals each face has its own zero, its vacuum level, so a change of binding energy between faces includes that of their potentials, and spectra wouldn't show it as it stands. Members can differ in their site and coverage, and their own records have the known errors."], "members": [{"member": "hydroxylated α-Al₂O₃(1-102), with 4.1 terminal OH and 4.1 bridging OH per nm²", "note": "2p3/2 of surface Al bonded to 5 O, and to S of the species; its sort is unchecked against measurements", "r²SCAN": 0.1, "HSE06": 0.14, "PBEsol": 0.1}, {"member": "amorphous Al₂O₃ with 7.2 OH per nm²", "note": "2p3/2 of surface Al bonded to 5 O, and to S of the species; its sort is unchecked against measurements", "r²SCAN": 0.63, "HSE06": 0.65, "PBEsol": 0.6}], "agreement": {"margin": 0.1, "all methods": {"on_each_member's_sign": {"agree": 1, "disagree": 0, "too_close_to_tell": 1}, "on_each_pair's_order": {"agree": 1, "disagree": 0}}, "HSE06 against r²SCAN": {"on_each_member's_sign": {"agree": 1, "disagree": 0, "too_close_to_tell": 1}, "on_each_pair's_order": {"agree": 1, "disagree": 0}, "mean_difference": 0.03, "mean_absolute_difference_as_percent_of_the_mean_size": 8.2, "mean_absolute_difference_in_changes_between_members_as_percent_of_their_mean_size": 3.8}, "PBEsol against r²SCAN": {"on_each_member's_sign": {"agree": 1, "disagree": 0, "too_close_to_tell": 1}, "on_each_pair's_order": {"agree": 1, "disagree": 0}, "mean_difference": -0.015, "mean_absolute_difference_as_percent_of_the_mean_size": 4.1, "mean_absolute_difference_in_changes_between_members_as_percent_of_their_mean_size": 5.7}}}]}